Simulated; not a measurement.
{"property": "XPS core-level shifts at a defect", "host": "monoclinic HfO₂", "formula": "HfO2", "space_group": "P2_1/c", "defect": "Si on a site of Hf next to Sr on a site of Hf", "symbol": "Si_Hf–Sr_Hf(-2)", "charge": -2, "series": ["Core-level shifts of Si in monoclinic HfO₂", "Core-level shifts of Sr in monoclinic HfO₂", "Core-level shifts of the host's atoms around a guest on a site of Hf next to Sr on a site of Hf in monoclinic HfO₂"], "method": "Every value is calculated by DFT, and not measured, in the plane-wave PAW program VASP 6.6.1. The cell has 144 sites, on a lattice from r²SCAN in our DFT code, with one mean-value k-point, a cutoff of 410 eV and the PAW files Hf_sv_GW, O, Si_GW and Sr_sv. The start is the lowest state of this charge in an earlier search of many sites, shapes and spins, in r²SCAN and HSE06. Its relaxation is in the meta-GGA r²SCAN, as a closed shell. That state's bonds, charges and core levels are used to choose at most three atoms, within 5.5 Å of the defect. On that structure, r²SCAN, the screened hybrid HSE06 and the GGA PBEsol give each one's binding energy as the difference of two total energies (ΔSCF), without and with a whole core hole. Its electron leaves the cell, the valence electrons relax, and the atoms and the other core electrons are held. The hole has no spin, and there is no spin–orbit coupling. Such an energy holds a constant of the PAW file, so only its shift is given, from a reference in the same supercell. Our own code aligns each cell with the perfect one by its far atoms' core levels, and takes out the potential of a charged defect's images, as Kumagai and Oba's point charges (Phys. Rev. B 89, 195205) in the crystal's calculated static permittivity. Bader charges are from critic2, with the smooth valence density summed in the whole density's basins, so they can differ from all-electron ones. The warm-ups start from neutral atoms' density, which in a charged cell draws a harmless warning from VASP's mixer (BRMIX).", "definitions": "A positive shift is to a higher binding energy. It's that between two peaks of one sample, with one Fermi level, in the limit of few defects. A defect that moves the Fermi level also moves all the peaks together, which isn't counted. A charged defect's own potential is counted, with no screening by free carriers or by a nearby defect of the other sign. The initial-state part is from the Kohn–Sham core level in the ground state, and the screening part is the rest, which is negative where the electrons screen the hole better than at the reference. The final state is the one that an SCF with a closed shell reached, and there are no satellites, widths or intensities. Few atoms lie beside a dilute defect, so a shift doesn't show that its peak could be seen. A small v is a vacancy.", "lab_check": "This method missed its lab check, whose mark was a mean miss of 25%. On 36 shifts of a host's atom with one or two known bonds changed, r²SCAN's mean miss was 0.63 eV, or 56% of the measured shifts' mean size (59% in HSE06 and 52% in PBEsol). Of the 34 that were measured at 0.3 eV or more, it gave 33 the right sign and 1 almost no shift, but it gave the smaller shift of Si–H in silicon the wrong sign. All are lines of O, C, Si, Ge or As, so no metal's line was checked, and none was measured at a lone defect in a bulk crystal. They are of the same bond at a surface, at an interface or in a film, where its strain, screening and charge differ. Our shift was too large in 13 of the 14 where our defect was charged (mostly O–H), and too small in 15 of the 22 where it was neutral. On 6 shifts between two forms of a guest, mostly in heavily doped or implanted samples, r²SCAN's mean miss was 2.55 eV (89%), with every sign right. Most of that miss is from two shifts in SiO₂ between forms of opposite charge, which it made about 2.5 times too large.", "known_error": "In our tests in r²SCAN, a cell about twice as large moved 35 shifts at 16 charged defects by a mean 0.02 eV (1.5% of their mean size) and at most 0.08, and 12 shifts at 6 neutral ones by a mean 0.04 eV (6%) and at most 0.15, at a deep defect in silicon. A cutoff of 600 eV with harder PAW files for the light elements moved 20 shifts by a mean 0.01 eV (0.7%). Like atoms' core levels in the perfect cells differ by up to 0.04 eV, and mostly by under 0.01, so a shift of under 0.1 eV means little. Searching 61 defects again, with three times the random moves, found a lower state at 7 of their 183 stable charges (4%).", "notes": ["In our tests on a few gas molecules, the frozen core of this PAW file for Si made Si 2p shifts about 10% larger than all-electron ΔSCF's in PySCF with bonds to F or Cl, and about 20% with bonds to O."], "lines": [{"line": "Si 2p", "atom": "Si1", "which": "the defect's own Si", "neighbours_in_r²SCAN": "4 O at 1.62 to 1.71 Å", "Bader_charge_in_r²SCAN_e": 3.16, "against": "the line of Si_Hf(0) in the same crystal", "shift_eV": {"r²SCAN": -0.67, "HSE06": -0.7, "PBEsol": -0.64}, "agreement_between_methods": "The three methods agree on the sign. They span 0.06 eV, or 9% of their mean size.", "parts_in_r²SCAN_eV": {"initial_state": -0.73, "screening": 0.06}, "alignment_and_images_included_in_r²SCAN_eV": -0.39, "reference_sites_in_r²SCAN": [{"neighbours": "4 O at 1.64 to 1.73 Å", "Bader_charge_e": 3.15}]}, {"line": "Sr 3d", "atom": "Sr2", "which": "the defect's own Sr", "neighbours_in_r²SCAN": "8 O at 2.27 to 3.13 Å", "Bader_charge_in_r²SCAN_e": 1.59, "against": "the line of Sr_Hf(-2) in the same crystal", "shift_eV": {"r²SCAN": 0.61, "HSE06": 0.63, "PBEsol": 0.58}, "agreement_between_methods": "The three methods agree on the sign. They span 0.05 eV, or 8% of their mean size.", "parts_in_r²SCAN_eV": {"initial_state": 0.56, "screening": 0.05}, "alignment_and_images_included_in_r²SCAN_eV": -0.04, "reference_sites_in_r²SCAN": [{"neighbours": "7 O at 2.27 to 2.46 Å", "Bader_charge_e": 1.57}]}, {"line": "O 1s", "atom": "O4", "which": "the O whose bonds the defect changes most, or one of several such, which is on or near a site of its own, 1.7 Å from the nearest part of the defect", "neighbours_in_r²SCAN": "1 Si at 1.66 Å, 1 Hf at 2.08 Å and 1 Sr at 2.41 Å", "Bader_charge_in_r²SCAN_e": -1.5, "against": "the line of O on the same kind of site in the perfect crystal", "shift_eV": {"r²SCAN": 0.13, "HSE06": 0.1, "PBEsol": 0.1}, "shift_from_the_mean_line_of_all_its_sites_eV": {"r²SCAN": -0.11, "HSE06": -0.15, "PBEsol": -0.14}, "agreement_between_methods": "The three methods don't settle the sign, as at least one is within 0.1 eV of zero. They span 0.03 eV, or 27% of their mean size.", "parts_in_r²SCAN_eV": {"initial_state": -0.23, "screening": 0.36}, "alignment_and_images_included_in_r²SCAN_eV": -0.45, "reference_sites_in_r²SCAN": [{"share": 0.5, "neighbours": "4 Hf at 2.14 to 2.25 Å", "Bader_charge_e": -1.35, "shift_from_the_mean_eV": 0.24}, {"is_this_atom's": true, "share": 0.5, "neighbours": "3 Hf at 2.04 to 2.14 Å", "Bader_charge_e": -1.29, "shift_from_the_mean_eV": -0.24}]}], "structure_in_r²SCAN": {"shape": "One Si lies 0.56 Å from a 7-fold site of Hf, with 4 O at 1.62 to 1.71 Å. One Sr lies on a 7-fold site of Hf, with 8 O at 2.27 to 3.13 Å. Those two atoms are 3.05 Å apart.", "largest_force_eV_per_Å": 0.02, "triplet_above_the_closed_shell_at_this_structure_and_k_point_eV": 4.67, "nearest_and_most_shifted_atoms": {"columns": "atom, x, y and z (Å from the defect's middle), Bader charge (e), and initial-state shift (eV; Hf 4f, O 1s, Si 2p and Sr 3d) from its own site in the perfect crystal, or for one of the defect's own atoms from its reference", "rows": ["Si1 -0.889 -0.099 -1.235 +3.16 -0.73", "Sr2 0.889 0.099 1.235 +1.59 +0.56", "O3 0.362 0.897 -0.980 -1.49 -0.37", "O4 -1.143 -0.755 0.268 -1.50 -0.23", "O5 -0.204 -1.469 -1.903 -1.49 +0.12", "O6 -1.917 0.893 -2.183 -1.52 +0.07", "O7 -0.175 1.976 1.930 -1.29 -1.14", "O8 1.893 -1.383 2.702 -1.34 -0.75", "O9 2.261 -1.419 -0.123 -1.34 -0.59", "O10 2.269 1.373 2.906 -1.35 -0.79", "O11 2.738 1.450 0.068 -1.35 -0.81", "O12 -2.664 -1.427 -2.796 -1.31 -0.85", "O13 -2.660 1.532 0.293 -1.30 -0.90", "O14 -0.967 -1.464 3.212 -1.33 -0.12", "O15 -3.453 -1.513 0.131 -1.29 -1.34", "Hf16 -1.011 -2.333 -3.683 +2.64 -0.37", "Hf17 -1.873 2.900 1.626 +2.61 -0.85"]}, "references": {"Si_Hf(0)": "One Si lies 0.52 Å from a 7-fold site of Hf, with 4 O at 1.64 to 1.73 Å.", "Sr_Hf(-2)": "One Sr lies on a 7-fold site of Hf, with 7 O at 2.27 to 2.46 Å."}, "primitive_cell_Å": ["5.1136 0.0000 -0.0068", "0.0000 5.1816 0.0000", "-0.8647 0.0000 5.2237"], "supercell_matrix": [[-1, 2, -1], [1, 2, 1], [2, -1, -1]], "nearest_image_Å": 12.4}, "run_times": ["r²SCAN relaxation in VASP, with core levels and a triplet's single point, 3 runs (144 atoms): 533 to 1,126 s each on 16 vCPUs (AMD EPYC, Intel Xeon).", "r²SCAN relaxation of the perfect cell in VASP, with core levels and Bader charges (144 atoms): 341 s on 16 vCPUs (AMD EPYC).", "r²SCAN single point in VASP, and its Bader charges in critic2, 4 runs (144 atoms): 196 to 277 s each on 16 vCPUs (AMD EPYC, Intel Xeon).", "r²SCAN single points without a core hole and with each, in VASP, from a semilocal warm-up, 4 runs (144 atoms): 379 to 1,274 s each on 16 vCPUs (AMD EPYC, Intel Xeon).", "HSE06 single point without a core hole, in VASP, from a semilocal warm-up, 4 runs (144 atoms): 1,096 to 2,164 s each on 16 vCPUs (AMD EPYC, Intel Xeon).", "HSE06 single point with a core hole, in VASP, from a semilocal warm-up, 7 runs (144 atoms): 1,254 to 2,268 s each on 16 vCPUs (AMD EPYC, Intel Xeon).", "PBEsol single points without a core hole and with each, in VASP, from a semilocal warm-up, 4 runs (144 atoms): 199 to 671 s each on 16 vCPUs (AMD EPYC).", "PBEsol single point without a core hole, in VASP, from a semilocal warm-up (144 atoms): 222 s on 16 vCPUs (AMD EPYC)."]}